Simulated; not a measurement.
{"formula": "Sc5SiTe4", "space_group": "I4/m", "property": "electron–phonon coupling and superconductivity", "method": {"name": "An attempt at harmonic phonons and their coupling to the electrons by linear response in r²SCAN, without spin–orbit coupling, and then at the isotropic Eliashberg equations, with an assumed μ* of 0.13, the conventional value (arXiv:cond-mat/9604124), which we take at the phonons' root mean square energy", "program": "dft", "known_error": "In our tests on 39 superconductors it gave 0.3 to 5.5 times the measured transition temperature, and typically 1.3 times, on 20 its λ was typically 1.5 times the value inferred from experiment, and a few metals that hardly superconduct, or don't, got transitions of up to 12 K."}, "notes": ["The DFT code relaxed the crystal again in r²SCAN, where its volume is the same. Linear response gave its harmonic phonons and their coupling to the electrons, on a mesh that stands for a supercell 12 Å wide. The electrons' smearing of 0.4 eV, with which the phonons were calculated, can hide a weak charge-density wave. For the sums over the Fermi surface, the phonons and their coupling were interpolated onto a much denser mesh."], "caution": "Some of these results are doubtful; see the notes after them.", "structure": {"cell": {"a": 9.244, "c": 5.775}, "sites": [["Sc", "2a", 0, 0, 0], ["Sc", "8h", 0.2337, 0.408, 0], ["Si", "2b", 0, 0, 0.5], ["Te", "8h", 0.0932, 0.6948, 0]], "relaxed_in": "r²SCAN", "starting_structure": "a calculated one from the Alexandria database"}, "values": {"electron_phonon_coupling_lambda": null, "superconducting_temperature_K": null}, "ground_state": {"method": "r²SCAN", "program": "dft", "energy_above_hull_meV_per_atom": 23, "magnetic_order": "ferromagnetic", "kind_of_order_is_decided_in_this_method": false}, "notes_on_the_results": {"notes": ["No value is given. The ground state has moments, which a run in PBEsol didn't keep, and this calculation is of the crystal without them.", "The run's numbers follow all the same. They may be far off.", "Coupling: λ = 0.33, with 0.76 states per eV per atom at r²SCAN's Fermi level. The density of states is averaged over much less than 0.1 eV, and a mean over that range differs from it. The phonons that couple have a logarithmic mean of 15.6 meV and a root mean square of 20.0 meV, so λ⟨ω²⟩ = 134 meV². That product goes inversely as the mass of the atoms that move, so it weighs light atoms most, and compares the strength of scattering only between crystals of like masses. The highest phonon is 46.5 meV.", "Phonons under 15.0 meV give half of λ. By wavevector, the 45% of the zone that couples most strongly gives half. The three lowest of the 30 branches give 15%. By the atoms that move, Sc gives 0.19, Si gives 0.02 and Te gives 0.13.", "Transition: the isotropic Eliashberg equations give none down to 0.1 K with an assumed repulsion of μ* = 0.13, and 0.20 K with 0.10.", "The coupling makes the electrons 1 + λ = 1.33 times as heavy, and with that their heat capacity over the temperature is γ = 23.86 mJ/(mol K²) per formula unit. The bands alone give a plasma energy of E = 3.1 eV and a Fermi speed of v = 0.34 × 10⁶ m/s, in the mean over directions. With no isotropic transition, no gap, penetration depth or coherence length is given.", "With an eighth of the points on the mesh for the Fermi surface, λ comes out 1% higher. The full mesh's density of states is within 3% of the converged one. The phonons' own mesh wasn't refined.", "The Fermi level lies on a narrow peak, where the density of states is 39% above its mean over about 0.2 eV either way. The smeared phonons don't feel that peak, and scattering would wash it out, so λ may be too high.", "The remaining notes are on the crystal's structure and ground state.", "The magnetic order is undecided, since the lowest states are too close to rank with confidence. DFT often gives a metal weak moments that the real one lacks, so this one's may not be real."]}, "run_times": {"this_property": ["r²SCAN single point, 2 runs (10 atoms): 7 s (45 k-points) and 23 s (360 k-points) on 4 vCPUs (Intel Xeon).", "r²SCAN relaxation (10 atoms, 160 k-points, 2 steps): 9 s on 16 vCPUs (Intel Xeon).", "r²SCAN DFPT electron–phonon coupling with its ground state, Boltzmann resistivity and Eliashberg equations (10 atoms, 6×6×6 k-mesh, 2×2×2 q-mesh, 14×14×14 fine k- and q-mesh): 15 min on 60 vCPUs (AMD EPYC).", "Together these used 15 vCPU-hours."]}}